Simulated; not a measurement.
{"formula": "Sr2MoO4", "space_group": "Immm", "property": "core-level binding energy in X-ray photoemission", "of": {"line": "Mo 3d5/2"}, "method": {"name": "HSE06 without the valence electrons' spin–orbit coupling, with a core electron lifted to the Fermi level on one atom in a supercell of 42 atoms, and the valence electrons relaxed (ΔSCF)", "program": "dft", "known_error": "In our tests without moments, this calculation in HSE06 put 15 measured lines of elements past Ti too low by 0.4 to 2.8 eV, so only differences between one element's crystals should be set against measurements."}, "notes": ["Whether the hole leaves its atom in the same spin state wasn't checked.", "The energies are the calculation's own, with no measured line to set their scale. In the supercell, the DFT code's search for a lower state of the electrons was off. Satellites, vibrations and surfaces are left out.", "The remaining notes are on the crystal's structure and ground state.", "r²SCAN+U can choose the wrong magnetic order, or give one to a crystal that really has none.", "With a U, an order of the d orbitals can distort a crystal far more than it really does."], "caution": "Some of these results are doubtful; see the notes after them.", "values": {"binding_energy_from_the_fermi_level_eV": null, "counted_from": "the Fermi level"}, "structure": {"cell": {"a": 3.89, "b": 4.021, "c": 12.801}, "sites": [["Sr", "4i", 0, 0, 0.352], ["Mo", "2a", 0, 0, 0], ["O", "2b", 0, 0.5, 0.5], ["O", "2d", 0.5, 0, 0.5], ["O", "4i", 0, 0, 0.1632]], "relaxed_in": "r²SCAN+U (U = 2.7 eV on Mo)", "starting_structure": "a calculated one from the Materials Project"}, "ground_state": {"method": "r²SCAN+U", "program": "dft", "energy_above_hull_meV_per_atom": 6, "magnetic_order": "antiferromagnetic", "kind_of_order_is_decided_in_this_method": false}, "notes_on_the_results": {"notes": ["A magnetic oxide or halide that has no gap here may be a false metal, whose orbitals can rearrange throughout the supercell once the hole lowers the symmetry, and so make the hole too cheap. A check of that in a cell of another size gave no result, so these numbers aren't counted as this crystal's values.", "These are the figures that aren't counted. Mo 227.53 eV.", "The spins were started in the crystal's antiferromagnetic order, but without its U. The calculated moment on Mo, if it is real, would split the line into a multiplet. The hole's spin is lined up with it in the cheaper way, and only that one energy is given.", "The remaining notes are on the crystal's structure and ground state.", "The crystal's relaxation began in space group I4/mmm with 7 atoms in the primitive cell, and didn't keep that symmetry.", "The magnetic order is undecided, since the states that were compared may fill their orbitals differently.", "Against the structure on which the magnetic orders were first compared, the lowest one's relaxation strains the crystal by up to 1.7%.", "The crystal comes out as a metal with its U, which suits insulators: a U favours moments, and an order of charges or orbitals that would open a gap can be missed."]}, "run_times": {"this_property": ["HSE06 single point (14 atoms, 135 k-points, spin-polarised): 13 min on 16 vCPUs (AMD EPYC).", "HSE06 ΔSCF core-level binding energy from a ground state and a core-hole run (42 atoms, 45 k-points, spin-polarised): 70 min on 32 vCPUs (Intel Xeon).", "r²SCAN+U single point (14 atoms, 135 k-points, spin-polarised): 8 s on 16 vCPUs (AMD EPYC).", "r²SCAN single point (14 atoms, 135 k-points, spin-polarised): 16 s on 16 vCPUs (AMD EPYC).", "r²SCAN ΔSCF core-level binding energy from a ground state and a core-hole run (42 atoms, 45 k-points, spin-polarised): 2.1 min on 16 vCPUs (AMD EPYC).", "HSE06 ΔSCF core-level binding energy from a ground state and a core-hole run, unfinished (14 atoms, 120 k-points, spin-polarised): 7.5 h on 16 vCPUs (Intel Xeon).", "Together these used 161 vCPU-hours."]}}